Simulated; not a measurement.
{"formula": "Pb7Cl2F12", "space_group": "P-6", "property": "electronic permittivity and Born charges", "method": {"name": "HSE06 perturbation theory, with the ions held, on the structure from r²SCAN", "program": "dft", "known_error": "In our tests of HSE06 on 19 crystals without moments, the electronic permittivity was typically 2% from the measured one, and at worst 35% too low."}, "notes": ["The indices and the reflectance, at normal incidence, hold well below the gap and above the vibrations, and the polarisability is by Clausius and Mossotti's relation. A single permittivity is a mean over directions, and the single index and the reflectance follow from the mean electronic permittivity. The principal indices are listed lowest first, and the birefringence is their spread.", "Tensors have x along a and y in the plane of a and b, and a Born tensor is that of the atom at its site's listed position, with a row for each direction of the field. An element's sites are numbered in the structure's order.", "The values leave out spin–orbit coupling.", "The remaining notes are on the crystal's structure and ground state.", "Without spin–orbit coupling, the gap in r²SCAN of a halide of Tl or Pb is typically about 10% too narrow.", "With spin–orbit coupling a gap in r²SCAN is usually too narrow, so it needn't be nearer the real one than the gap without."], "caution": "Some of these results are doubtful; see the notes after them.", "structure": {"cell": {"a": 10.253, "c": 3.972}, "sites": [["Pb", "1a", 0, 0, 0], ["Pb", "3j", 0.4147, 0.1069, 0], ["Pb", "3k", 0.1132, 0.7143, 0.5], ["Cl", "1c", "1/3", "2/3", 0], ["Cl", "1f", "2/3", "1/3", 0.5], ["F", "3j", 0.1135, 0.278, 0], ["F", "3j", 0.432, 0.3836, 0], ["F", "3k", 0.0374, 0.4254, 0.5], ["F", "3k", 0.2073, 0.1302, 0.5]], "relaxed_in": "r²SCAN", "starting_structure": "a measured one from the Crystallography Open Database"}, "values": {"electronic_permittivity": 3.54, "refractive_index": 1.88, "principal_refractive_indices": [1.867, 1.867, 1.907], "birefringence": 0.04, "reflectance_below_the_gap": 0.093, "electronic_polarisability_Å3_per_formula_unit": 39.5, "electronic_permittivity_tensor": [[3.49, 0, 0], [0, 3.49, 0], [0, 0, 3.64]], "born_charges_e": [{"site": "Pb1", "mean": 3.37, "tensor": [[3.49, -0.15, 0], [0.15, 3.49, 0], [0, 0, 3.11]]}, {"site": "Pb2", "mean": 3.31, "tensor": [[3.14, 0.17, 0], [0.07, 3.43, 0], [0, 0, 3.35]]}, {"site": "Pb3", "mean": 3.37, "tensor": [[3.21, -0.06, 0], [-0.09, 3.31, 0], [0, 0, 3.58]]}, {"site": "Cl1", "mean": -1.62, "tensor": [[-1.51, -0.02, 0], [0.02, -1.51, 0], [0, 0, -1.86]]}, {"site": "Cl2", "mean": -1.64, "tensor": [[-1.49, 0.06, 0], [-0.06, -1.49, 0], [0, 0, -1.95]]}, {"site": "F1", "mean": -1.72, "tensor": [[-1.88, -0.1, 0], [-0.12, -1.78, 0], [0, 0, -1.49]]}, {"site": "F2", "mean": -1.67, "tensor": [[-1.91, -0.17, 0], [-0.11, -1.46, 0], [0, 0, -1.62]]}, {"site": "F3", "mean": -1.66, "tensor": [[-1.5, -0.26, 0], [-0.15, -1.48, 0], [0, 0, -1.99]]}, {"site": "F4", "mean": -1.66, "tensor": [[-1.47, 0.02, 0], [-0.05, -1.92, 0], [0, 0, -1.6]]}]}, "ground_state": {"method": "r²SCAN", "program": "dft", "energy_above_hull_meV_per_atom": 0, "magnetic_order": "none"}, "notes_on_the_results": {"notes": ["The structure's stability wasn't tested in HSE06. In r²SCAN a vibration at Γ is imaginary, at 41i cm⁻¹."]}, "run_times": {"this_property": ["HSE06 single point (21 atoms, 16 k-points): 29 s on 16 vCPUs (AMD EPYC).", "HSE06 DFPT permittivity and Born charges with their ground state (21 atoms, 16 k-points, further k-points of its own for the field's response): 72 s on 32 vCPUs (AMD EPYC).", "Together these used 46 vCPU-minutes."]}}